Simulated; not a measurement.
{"property": "core-level binding energies and their shifts (XPS)", "surface": "bare NiSi(010), in the setting Pnma, whose b is the shortest axis", "species": "TaCl5 (tantalum pentachloride), adsorbed whole. Its Ta is bonded to 2 Ni and 1 Si of the surface; 2 of its Cl are each bonded to 1 Ni of the surface; 1 of its Cl is bonded to 1 Si of the surface.", "structure_from": "r²SCAN+rVV10 in our DFT code relaxed it, after a search with a learned potential. It's the lowest structure found in which the adsorbate stays whole, but the search also met a lower product of a reaction. In that functional it lies at -2.35 eV from the clean slab and the free adsorbate.", "series": ["Core levels after adsorption of compounds of Ta on bare NiSi(010), in the setting Pnma, whose b is the shortest axis, changing the ligands", "Core levels after adsorption of the compounds MCl5 on bare NiSi(010), in the setting Pnma, whose b is the shortest axis, changing the central atom M", "Core levels after adsorption of TaCl5 on bare silicides and aluminides, changing the compound"], "slab": "The slab was cut from the bulk crystal, with 5 atomic layers. The lowest 2 are held at the bulk's places. Here its cell has 40 Ni, 40 Si, Ta and 5 Cl in all, on 1.13 nm², which makes 0.89 of the added species per nm². This five-layer slab takes a (1×2) distortion of up to 0.5 Å, which is calculated and not a measured one, and an adsorbate can change it. The clean face is metastable, as a rearranged form of a slab of 80 atoms lies about 0.1 eV lower in r²SCAN+rVV10.", "definition": "A binding energy is the energy that takes one electron out of that atom's core shell, with the other electrons relaxed and the nuclei held, as in the main line of an X-ray photoelectron spectrum (XPS). It counts from the Fermi level. For a shift from a gas, the clean face's work function is added. A shift is this line less the other, so that a positive one is a higher binding energy. Its initial-state part is the change in the depth of the shell's Kohn–Sham level without a hole, and its final-state part is the rest, which is negative where the hole is better screened. Satellites, multiplets and vibrations are left out.", "method": "Plane-wave PAW DFT in VASP 6.6.1, in r²SCAN, RPBE and PBEsol, all on that one structure, with a cutoff of 450 eV, real-space projectors, Gaussian smearing of 0.15 eV, a shifted 3×3 mesh, and the Coulomb kernel cut off across the vacuum. The PAW files are Ni, Si_GW, Ta_pv and Cl_GW. Each energy is the difference of two self-consistent total energies, with and without the hole (ΔSCF). The hole is spherical and has no spin, and the rest of the core is frozen. The runs have no spin. The electron goes to the Fermi level. Our own classical correction, for a charge and its mirror image with the calculated dipole, takes out the repulsion of the hole's periodic images. Charges are Bader's, from critic2, and count the hole's own. They're only a rough guide to a shift, since a hole makes its atom's basin swell, and the border between two atoms of one element moves easily. So a species' gain of Bader electrons overstates what the hole draws from the slab, most of all where its atom is bonded to the surface. A bond here is a distance within about 0.4 Å of the sum of two covalent radii.", "scale": "The calculation gives only differences, so each functional is made to match one measured line of each element, which no shift depends on: Ta 4f7/2 at 21.6 eV from the Fermi level in tantalum (as given by the X-Ray Data Booklet); Cl 2p3/2 at 207.39 eV in HCl gas (as given by Beach, 1985); Ni 2p3/2 at 852.8 eV from the Fermi level in NiAl (as given by Hsu et al., 1988); Si 2p3/2 at 107.1 eV in SiH4 gas (our estimate from the 107.3 eV that Ozaki et al., 2016 give for Si 2p, which we take for the doublet's centre).", "known_errors": "Our lab check was on faces of metals, clean and with atoms or small molecules. r²SCAN missed 19 measured shifts of the substrate's own top atoms by 0.07 eV on average, or 20% of their mean size (RPBE by 0.06 eV and PBEsol by 0.06 eV), and by 0.1 at most, and had the right sign in 15 of the 15 of 0.2 eV or more. It missed 34 binding energies by 0.20 eV on average, or 0.05% (RPBE by 0.26 eV and PBEsol by 0.27 eV), and by 0.7 at most. In a change of those from one species or surface to another it missed by 0.29 eV, or 23% of the changes' mean size. That met our own marks. It had no case like this one, with such a species on this sort of substrate, so these values' errors may be larger. A transition metal's own line in a compound is less sure: r²SCAN missed 6 measured shifts of Ti, Cr, Fe and Co between gases by 0.45 eV on average, or 18% (HSE06 by 0.30 eV). The scale of Ta and Ni is set in a metallic crystal, and carries over to other materials less well. On such scales r²SCAN's binding energies of gases were off from measurements by -0.1 to +0.1 eV for Sn, -1.2 to -0.3 eV for Ti, -1.1 to -0.3 eV for Cr, +0.3 to +0.4 eV for Fe and +0.2 to +0.9 eV for Co (at most 0.3%), and no other element was tested. A distance between such a line and another element's has that error too, and shifts between like compounds should be surer. On the molecules by which we chose the PAW files, r²SCAN's shifts differed on average from those of all-electron PySCF, whose whole core relaxes, by 0.19 eV for Ta (6%; 3 molecules; 0.07 eV in the final-state part alone), 0.09 eV for Cl (3%; 7 molecules; 0.03 eV in the final-state part alone), 0.08 eV for Ni (8%; 3 molecules; 0.23 eV in the final-state part alone) and 0.18 eV for Si (7%; 6 molecules; 0.11 eV in the final-state part alone). In tests on Al, Cu or Ru, a line moved by 0.02 eV on average and 0.07 at most with the holes twice as far apart, at the same coverage (6 holes, in PBEsol); by 0.01 eV on average and 0.02 at most with a finer k-mesh (6 holes, in PBEsol); by 0.04 eV on average and 0.14 at most with a cutoff of 600 eV and exact projectors (6 holes, in r²SCAN). At the top of a tall species the holes' distance moved one by 0.11 eV. No thicker slab of a metal was tested. No shift of a surface species from a free molecule was checked against measurements, and such a one also has the error of the face's vacuum level. The lines are for this coverage, and include the field of the species in the other cells. In three PBEsol tests outside metals, a quarter of the coverage moved a line by 0.14 to 0.37 eV, or 14 to 27% of the species' change to the vacuum level. A line also depends on its structure: bonds 0.02 Å shorter moved one molecule's Hf 4f by 0.22 eV.", "substrate": {"about": "Its own lines are of a hole in a supercell of 96 atoms of the bulk crystal, at the slab's calculated lattice. The scales' crystals have lattices of their own, so even a pure metal's line can differ a little from the one that sets its scale.", "binding_energy_eV": {"Ni 2p3/2": {"r²SCAN": 853.74, "RPBE": 853.68, "PBEsol": 853.66}, "Si 2p3/2": {"r²SCAN": 99.57, "RPBE": 99.68, "PBEsol": 99.77}}, "clean_face's_work_function_eV": {"r²SCAN": 4.72, "RPBE": 4.54, "PBEsol": 4.73}, "work_function_with_the_species_in_r²SCAN_eV": 5.17}, "lines": [{"line": "Ta 4f7/2", "atom": "Ta1", "which_is": "Ta in TaCl5, bonded to 5 Cl, and to 2 Ni and Si of the surface", "atoms_like_it_with_itself": 1, "bond_lengths_ang": {"Cl": [2.27, 2.35, 2.39, 2.44, 2.62], "surface Ni": [2.56, 2.92], "surface Si": [3.1]}, "height_over_the_clean_face's_outermost_heavy_atom_ang": 2.4, "binding_energy_eV": {"r²SCAN": 25.0, "RPBE": 24.7, "PBEsol": 24.63}, "shifts": [{"from": "free TaCl5's Ta bonded to 5 Cl", "eV": {"r²SCAN": -4.13, "RPBE": -4.07, "PBEsol": -3.89}, "initial-state_part_in_r²SCAN_eV": -0.74, "final-state_part_in_r²SCAN_eV": -3.39}], "in_r²SCAN": {"bader_charge_without_and_with_the_hole_e": [2.19, 1.66], "species'_gain_of_bader_electrons_with_the_hole": 1.27, "correction_for_the_hole's_images_already_included_eV": 0.0}}, {"line": "Cl 2p3/2", "atom": "Cl2", "which_is": "Cl in TaCl5, bonded to Ta, and to Si of the surface", "atoms_like_it_with_itself": 1, "bond_lengths_ang": {"Ta": [2.62], "surface Si": [2.18]}, "height_over_the_clean_face's_outermost_heavy_atom_ang": 1.9, "binding_energy_eV": {"r²SCAN": 199.41, "RPBE": 199.39, "PBEsol": 199.43}, "shifts": [{"from": "free TaCl5's Cl bonded to Ta (the mean of 5 such atoms, at 205.97 eV in r²SCAN, which lie from 205.54 to 206.26)", "eV": {"r²SCAN": -1.84, "RPBE": -1.93, "PBEsol": -1.81}, "initial-state_part_in_r²SCAN_eV": 0.37, "final-state_part_in_r²SCAN_eV": -2.21}], "in_r²SCAN": {"bader_charge_without_and_with_the_hole_e": [-0.73, -0.1], "species'_gain_of_bader_electrons_with_the_hole": 0.55, "correction_for_the_hole's_images_already_included_eV": -0.01}}, {"line": "Cl 2p3/2", "atom": "Cl3", "which_is": "Cl in TaCl5, bonded to Ta, and to Ni of the surface", "atoms_like_it_with_itself": 1, "bond_lengths_ang": {"Ta": [2.44], "surface Ni": [2.31]}, "height_over_the_clean_face's_outermost_heavy_atom_ang": 2.5, "binding_energy_eV": {"r²SCAN": 198.79, "RPBE": 198.82, "PBEsol": 198.85}, "shifts": [{"from": "free TaCl5's Cl bonded to Ta (the mean of 5 such atoms, at 205.97 eV in r²SCAN, which lie from 205.54 to 206.26)", "eV": {"r²SCAN": -2.46, "RPBE": -2.5, "PBEsol": -2.38}, "initial-state_part_in_r²SCAN_eV": -0.22, "final-state_part_in_r²SCAN_eV": -2.24}], "in_r²SCAN": {"bader_charge_without_and_with_the_hole_e": [-0.57, -0.02], "species'_gain_of_bader_electrons_with_the_hole": 0.69, "correction_for_the_hole's_images_already_included_eV": -0.01}}, {"line": "Cl 2p3/2", "atom": "Cl4", "which_is": "Cl in TaCl5, bonded to Ta, and to Ni of the surface", "atoms_like_it_with_itself": 1, "bond_lengths_ang": {"Ta": [2.39], "surface Ni": [2.26]}, "height_over_the_clean_face's_outermost_heavy_atom_ang": 2.6, "binding_energy_eV": {"r²SCAN": 199.13, "RPBE": 199.14, "PBEsol": 199.16}, "shifts": [{"from": "free TaCl5's Cl bonded to Ta (the mean of 5 such atoms, at 205.97 eV in r²SCAN, which lie from 205.54 to 206.26)", "eV": {"r²SCAN": -2.12, "RPBE": -2.18, "PBEsol": -2.07}, "initial-state_part_in_r²SCAN_eV": 0.16, "final-state_part_in_r²SCAN_eV": -2.28}], "in_r²SCAN": {"bader_charge_without_and_with_the_hole_e": [-0.53, -0.02], "species'_gain_of_bader_electrons_with_the_hole": 0.72, "correction_for_the_hole's_images_already_included_eV": -0.01}}, {"line": "Cl 2p3/2", "atom": "Cl5", "which_is": "Cl in TaCl5, bonded to Ta", "atoms_like_it_with_itself": 1, "bond_lengths_ang": {"Ta": [2.35]}, "height_over_the_clean_face's_outermost_heavy_atom_ang": 4.6, "doubt": "The hole draws much of an electron from the slab, although it lies over 4 Å above the surface. That state may be weak in a spectrum, whose main line would then lie higher.", "binding_energy_eV": {"r²SCAN": 198.09, "RPBE": 198.15, "PBEsol": 198.18}, "shifts": [{"from": "free TaCl5's Cl bonded to Ta (the mean of 5 such atoms, at 205.97 eV in r²SCAN, which lie from 205.54 to 206.26)", "eV": {"r²SCAN": -3.15, "RPBE": -3.17, "PBEsol": -3.06}, "initial-state_part_in_r²SCAN_eV": -1.05, "final-state_part_in_r²SCAN_eV": -2.1}], "in_r²SCAN": {"bader_charge_without_and_with_the_hole_e": [-0.52, 0.02], "species'_gain_of_bader_electrons_with_the_hole": 0.86, "correction_for_the_hole's_images_already_included_eV": -0.09}}, {"line": "Cl 2p3/2", "atom": "Cl6", "which_is": "Cl in TaCl5, bonded to Ta", "atoms_like_it_with_itself": 1, "bond_lengths_ang": {"Ta": [2.27]}, "height_over_the_clean_face's_outermost_heavy_atom_ang": 3.1, "binding_energy_eV": {"r²SCAN": 198.95, "RPBE": 198.94, "PBEsol": 198.95}, "shifts": [{"from": "free TaCl5's Cl bonded to Ta (the mean of 5 such atoms, at 205.97 eV in r²SCAN, which lie from 205.54 to 206.26)", "eV": {"r²SCAN": -2.3, "RPBE": -2.38, "PBEsol": -2.28}, "initial-state_part_in_r²SCAN_eV": -0.03, "final-state_part_in_r²SCAN_eV": -2.27}], "in_r²SCAN": {"bader_charge_without_and_with_the_hole_e": [-0.5, 0.02], "species'_gain_of_bader_electrons_with_the_hole": 0.77, "correction_for_the_hole's_images_already_included_eV": -0.01}}, {"line": "Ni 2p3/2", "atom": "Ni7", "which_is": "surface Ni bonded to 4 Si, and to Cl and Ta of the species", "atoms_like_it_with_itself": 1, "bond_lengths_ang": {"Si": [2.26, 2.35, 2.35, 2.4], "species Cl": [2.26], "species Ta": [2.92]}, "height_over_the_clean_face's_outermost_heavy_atom_ang": 0.3, "binding_energy_eV": {"r²SCAN": 853.17, "RPBE": 853.11, "PBEsol": 853.12}, "shifts": [{"from": "the substrate's own line", "eV": {"r²SCAN": -0.57, "RPBE": -0.56, "PBEsol": -0.55}, "initial-state_part_in_r²SCAN_eV": -0.56, "final-state_part_in_r²SCAN_eV": -0.01}], "in_r²SCAN": {"bader_charge_without_and_with_the_hole_e": [-0.32, 0.04], "correction_for_the_hole's_images_already_included_eV": 0.0}}, {"line": "Si 2p3/2", "atom": "Si8", "which_is": "surface Si bonded to 4 Ni and Si, and to Cl and Ta of the species", "atoms_like_it_with_itself": 1, "bond_lengths_ang": {"Ni": [2.32, 2.35, 2.4, 2.41], "Si": [2.49], "species Cl": [2.18], "species Ta": [3.1]}, "height_over_the_clean_face's_outermost_heavy_atom_ang": 0.0, "binding_energy_eV": {"r²SCAN": 100.24, "RPBE": 100.28, "PBEsol": 100.37}, "shifts": [{"from": "the substrate's own line", "eV": {"r²SCAN": 0.67, "RPBE": 0.6, "PBEsol": 0.61}, "initial-state_part_in_r²SCAN_eV": 0.59, "final-state_part_in_r²SCAN_eV": 0.08}], "in_r²SCAN": {"bader_charge_without_and_with_the_hole_e": [0.73, -0.01], "correction_for_the_hole's_images_already_included_eV": 0.0}}, {"line": "Ni 2p3/2", "atom": "Ni9", "which_is": "surface Ni bonded to 4 Si, and to Cl of the species", "atoms_like_it_with_itself": 1, "bond_lengths_ang": {"Si": [2.26, 2.29, 2.34, 2.35], "species Cl": [2.31]}, "height_over_the_clean_face's_outermost_heavy_atom_ang": 0.2, "binding_energy_eV": {"r²SCAN": 852.92, "RPBE": 852.88, "PBEsol": 852.89}, "shifts": [{"from": "the substrate's own line", "eV": {"r²SCAN": -0.82, "RPBE": -0.8, "PBEsol": -0.78}, "initial-state_part_in_r²SCAN_eV": -0.74, "final-state_part_in_r²SCAN_eV": -0.08}], "in_r²SCAN": {"bader_charge_without_and_with_the_hole_e": [-0.29, 0.06], "correction_for_the_hole's_images_already_included_eV": 0.0}}, {"line": "Ni 2p3/2", "atom": "Ni10", "which_is": "surface Ni bonded to 5 Si, and to Ta of the species", "atoms_like_it_with_itself": 1, "bond_lengths_ang": {"Si": [2.32, 2.36, 2.38, 2.41, 2.61], "species Ta": [2.56]}, "height_over_the_clean_face's_outermost_heavy_atom_ang": 0.0, "binding_energy_eV": {"r²SCAN": 853.61, "RPBE": 853.53, "PBEsol": 853.52}, "shifts": [{"from": "the substrate's own line", "eV": {"r²SCAN": -0.13, "RPBE": -0.15, "PBEsol": -0.15}, "initial-state_part_in_r²SCAN_eV": -0.04, "final-state_part_in_r²SCAN_eV": -0.09}], "in_r²SCAN": {"bader_charge_without_and_with_the_hole_e": [-0.48, -0.14], "correction_for_the_hole's_images_already_included_eV": 0.0}}], "agreement_of_the_functionals": {"shifts_whose_sign_they_agree_on": 10, "shifts_whose_sign_they_disagree_on": 0, "their_mean_span": "0.10 eV, or 5% of the shifts' mean size"}, "clean_face's_top_atoms'_binding_energies_in_r²SCAN_eV": ["Si bonded to 4 Ni and Si, 0.0 Å deep: 98.99", "Ni bonded to 4 Si, 0.0 Å deep: 852.90", "Si bonded to 5 Ni, 0.0 Å deep: 99.49", "Ni bonded to 5 Si, 0.1 Å deep: 852.82", "Ni bonded to 6 Si, 1.4 Å deep: 853.49", "Si bonded to 6 Ni and Si, 1.7 Å deep: 99.35", "Ni bonded to 6 Si, 2.0 Å deep: 853.55"], "structure": {"about": "In Å, with z along the outward normal. The atoms with lines are numbered, and the rest of the species and the slab's nearest atoms follow.", "cell_ang": [[10.179, 0.0, 0.0], [0.0, 11.095, 0.0], [0.0, 0.0, 22.0]], "atoms": ["Ta1 0.00 0.00 0.00", "Cl2 -0.07 2.58 -0.50", "Cl3 2.40 0.43 0.04", "Cl4 -2.37 0.30 0.12", "Cl5 0.12 0.83 2.19", "Cl6 0.03 -2.16 0.68", "Ni7 -2.04 0.04 -2.09", "Si8 -0.51 1.78 -2.48", "Ni9 2.89 0.18 -2.21", "Ni10 0.41 -0.44 -2.48", "Si -1.24 -0.65 -4.10", "Si 3.85 -0.64 -4.07", "Si 4.60 1.64 -2.63", "Ni -2.02 2.90 -3.84", "Si 1.52 1.20 -3.81", "Si -2.94 -2.09 -2.50", "Si 2.16 -2.03 -2.54", "Ni 0.52 3.43 -3.90", "Si -3.42 1.12 -3.73", "Ni 0.52 -2.08 -4.45", "Si -0.33 -2.94 -2.51", "Ni -4.62 -0.46 -2.58", "Ni 3.06 2.88 -3.84", "Ni 0.42 0.15 -5.61", "Si -0.43 2.32 -5.67", "Si 2.10 4.53 -2.46", "Ni 2.98 0.81 -5.68"]}, "run_times": ["the ground state of a slab in VASP, in PBEsol and then RPBE and then r²SCAN (86 atoms): 1,780 s on 16 vCPUs (AMD EPYC).", "a core hole of a slab in VASP, in PBEsol and then RPBE and then r²SCAN, 10 runs (86 atoms): 1,426 to 2,803 s each on 16 vCPUs (AMD EPYC, Intel Xeon)."]}